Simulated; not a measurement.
{"formula": "Fr2Rb2CuO2", "space_group": "C2/m", "property": "Bader charges", "method": {"name": "r²SCAN+rVV10, with Bader's analysis of the density", "program": "our DFT code", "known_error": "In our tests on over 100 crystals, our DFT code's and VASP's mean charges of an element differed by 0.01 e in the median, and by about 0.3 e at most, in perchlorates, where our DFT code's match a calculation with all the electrons."}, "notes": ["A Bader charge is not an oxidation state: in a salt it's usually smaller, and in an alloy it also counts how the atoms share the space.", "Our own script averages the atoms' charges, and gives any maximum of the density on a bond between two like atoms of a non-metal or metalloid to those atoms.", "Electrons between the atoms, as in an electride, count as an atom's unless the density has a maximum there.", "The values leave out spin–orbit coupling.", "The remaining notes are on the crystal's structure and ground state.", "Nearly all the compounds of Fr from which the hull is built are copies of like elements' compounds, so a missing competing phase is likelier than usual.", "r²SCAN binds monovalent Cu in oxides too weakly against divalent Cu and the metal, by about 0.1 eV for each Cu atom in our test against measurement. So it makes Cu₂O unstable against CuO and Cu, though the real one is stable."], "structure": {"cell": {"a": 13.704, "b": 4.286, "c": 11.77, "beta": 128.37}, "sites": [["Fr", "4i", 0.4434, 0, 0.7179], ["Rb", "4i", 0.2582, 0, 0.88], ["Cu", "2a", 0, 0, 0], ["O", "4i", 0.09, 0, 0.9363]], "relaxed_in": "r²SCAN+rVV10", "starting_structure": "a guess, made by putting other elements into another crystal's structure, with its cell estimated from like compounds, by learned potentials and a fit to DFT's volumes"}, "values": {"mean_charges_e": {"Fr": 0.43, "Rb": 0.73, "Cu": 0.34, "O": -1.34}, "mean_basin_volumes_Å3": {"Fr": 72.8, "Rb": 33.3, "Cu": 24.2, "O": 17.3}}, "ground_state": {"method": "r²SCAN+rVV10", "program": "our DFT code", "energy_above_hull_meV_per_atom": 5, "magnetic_order": "none"}, "run_times": {"this_property": ["Our DFT code, r²SCAN+rVV10 single point with Bader charges (7 atoms, 400 k-points): 38 s on 16 vCPUs (AMD EPYC)."]}}